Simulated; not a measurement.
{"formula": "C8H6O5Zn", "space_group": "C2/c", "property": "refractive index and optical absorption", "method": {"name": "r²SCAN+rVV10 by independent particles, moved to HSE06's gap, without excitons, local fields, phonons or spin–orbit coupling", "program": "dft", "known_error": "In our tests on 54 crystals with direct gaps over 1.2 eV, it missed the refractive index measured below the gap by 3% on average, while Abbe numbers were about a quarter too high, and absorption near the edge was often only half the measured."}, "notes": ["Local fields, which are strong in a molecule or a molecular ion, would lower the index most along its bonds, and can halve the birefringence, though they hardly changed a carbonate's.", "Coordinates of k are in the reciprocal axes of the conventional cell.", "The remaining notes are on the crystal's structure and ground state.", "The gap in r²SCAN+rVV10 is typically 20 to 30% too narrow, by our tests."], "values": {"refractive_index_at_long_wavelengths": 1.78, "electronic_permittivity": 3.17, "refractive_index_at_589_nm": 1.84, "refractive_index_at_589_nm_by_polarisation": {"along c": 1.6, "along b": 1.88, "perpendicular to the bc plane": 2.01}, "birefringence_at_long_wavelengths": 0.348, "birefringence_at_589_nm": 0.41, "abbe_number": 18, "onset_of_direct_absorption_at_1_per_μm_eV": 4.06, "onset_above_band_gap_eV": 0.02, "onset_of_direct_absorption_at_10_per_μm_eV": 4.36, "direct_absorption_at_589_nm_per_μm": 0, "efficiency_of_an_ideal_solar_cell_0.5_μm_thick_by_direct_absorption_percent": 0.0}, "structure": {"cell": {"a": 17.934, "b": 6.446, "c": 6.862, "beta": 92.5}, "sites": [["Zn", "4e", 0, 0.1897, 0.25], ["H", "8f", 0.0231, 0.4095, 0.848], ["H", "8f", 0.1392, 0.4626, 0.0701], ["H", "8f", 0.233, 0.1046, 0.3661], ["C", "8f", 0.1024, 0.0851, 0.9257], ["C", "8f", 0.1787, 0.1708, 0.9632], ["C", "8f", 0.1879, 0.3709, 0.0388], ["C", "8f", 0.2411, 0.0503, 0.9245], ["O", "4e", 0, 0.4959, 0.25], ["O", "8f", 0.0459, 0.193, 0.9653], ["O", "8f", 0.0972, 0.0947, 0.3525]], "relaxed_in": "r²SCAN+rVV10", "starting_structure": "a measured one from the Crystallography Open Database"}, "ground_state": {"method": "r²SCAN+rVV10", "program": "dft", "energy_above_hull_meV_per_atom": 148, "magnetic_order": "none"}, "notes_on_the_results": {"notes": ["Every transition is moved up by 0.73 eV, which makes the least direct gap 4.06 eV, as in HSE06. That is also its band gap, to within 0.02 eV.", "The transition across r²SCAN+rVV10's least direct gap, at the zone-boundary point k = (1, 0, 0), is weak: its Kane energy 2|p|²/m is 0.20 eV, as a mean over polarisations. The first transition at that point whose mean Kane energy is 1 eV or more lies 0.76 eV higher.", "Some polarisation reaches 1 per μm at 4.06 eV, and at 4.36 eV all of them do, a spread of 0.31 eV. The first polarisation lies along b and the last at 18° from c, 90° apart.", "Up to 11 eV, the mean ε₂, smoothed, has 5 peaks, of which the lowest in energy and the most prominent are 5.7 at 4.6 eV, 3.5 at 6.2 eV, 1.6 at 8.5 eV and 1.4 at 10.4 eV.", "The onsets share the error of HSE06's gap. In our tests on crystals other than halides to which it gave 4 to 6 eV, HSE06 missed 14 measured band gaps by 0.4 eV on average, nearly always too narrow, and 28 edges of absorption by as much, either way."]}, "run_times": {"this_property": ["HSE06 single point with band energies (40 atoms, 15 k-points, bands at 6 k-points): 24 s on 16 vCPUs (AMD EPYC).", "r²SCAN+rVV10 single point with independent-particle optics, 2 runs (40 atoms, 48 k-points): 19 s (1 k-point for the optics, 57 empty bands) and 2.5 min (97 empty bands) on 16 vCPUs (AMD EPYC).", "Together these used 51 vCPU-minutes."]}}